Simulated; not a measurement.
{"formula": "RbK2Cu2Cl7", "space_group": "I4/mmm", "property": "magnetocrystalline anisotropy and orbital moments", "method": {"name": "r²SCAN with spin–orbit coupling, by second variation with a local stand-in for r²SCAN's exchange–correlation kernel in the spins' response", "program": "dft", "known_error": "On 20 ferromagnetic metals in our tests, given their measured structures and orders, it had the measured easy direction for 15 and the anisotropy constant within a factor of two for 10, but another order can reverse its sign."}, "notes": ["These values belong to the calculated collinear order, which may well not be the real one, and another order would have others.", "The finest k-mesh has 1,152 points, with 161 empty bands and a smearing of 0.1 eV.", "In the calculated order, spins are opposed in all of the Cu–Cu pairs at 4.77 Å and in none at 4.89 Å. The real crystal's pattern can be another.", "An element's sites are numbered as they come in the structure.", "The remaining notes are on the crystal's structure and ground state.", "r²SCAN+U+rVV10 can choose the wrong magnetic order, or give one to a crystal that really has none."], "caution": "The crystal's structure or ground state is in some doubt; see the notes after the results.", "values": {"anisotropy_constant_MJ_per_m3": null}, "structure": {"cell": {"a": 4.891, "c": 24.281}, "sites": [["Rb", "2a", 0, 0, 0], ["K", "4e", 0, 0, 0.1792], ["Cu", "4e", 0, 0, 0.4018], ["Cl", "2b", 0, 0, 0.5], ["Cl", "4e", 0, 0, 0.3064], ["Cl", "8g", 0, 0.5, 0.0959]], "relaxed_in": "r²SCAN+U+rVV10 (U = 3 eV on Cu)", "starting_structure": "a calculated one from the Alexandria database"}, "ground_state": {"method": "r²SCAN+U+rVV10", "program": "dft", "energy_above_hull_meV_per_atom": 35, "magnetic_order": "antiferromagnetic"}, "notes_on_the_results": {"notes": ["None of the figures below is given as a value, since it is an oxide or a halide that comes out as a metal, which is often false and then spoils the anisotropy.", "Spin–orbit coupling is added to the collinear state by second variation. In r²SCAN the spin moments within atomic spheres are Cu ±0.44, Cl2 ±0.06, Cl3 ±0.07 μB. This calculation leaves out the U, so its moments and gap differ from the ground state's.", "The easy axis comes out as c. Spins at right angles to it, along a, cost 0.096 meV per magnetic atom more, so K = 0.106 MJ/m³, to within about 0.013 from the k-points and their smearing.", "Orbital moments within atomic spheres, in second variation, with the spins along c and then along a, and positive where parallel to the atom's spin: Cu 0.029 and 0.043 μB.", "The remaining notes are on the crystal's structure and ground state.", "The crystal comes out as a metal with its U, which suits insulators: a U favours moments, and an order of charges or orbitals that would open a gap can be missed."]}, "run_times": {"this_property": ["r²SCAN single point with force-theorem magnetic anisotropy, 2 runs (12 atoms, 144 k-points, spin-polarised): 80 s and 8.8 min (1,152-point k-mesh for the non-self-consistent bands) on 16 vCPUs (Intel Xeon).", "pymatgen, Ewald sums of magnetic dipoles: 1 s on 4 vCPUs (Intel Xeon).", "Together these used 2.7 vCPU-hours."]}}